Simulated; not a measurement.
{"formula": "BaInSe2", "space_group": "P2_1/c", "property": "relaxed structure and formation energy", "method": {"name": "r²SCAN+rVV10", "program": "dft"}, "notes": ["A learned potential took the relaxation's first steps, and DFT finished it. No distortion of lower symmetry was looked for, except any that an order of spins or orbitals brings, so the crystal may be unstable against one.", "The hull is built from a list of measured and predicted phases of these elements, in the same method. Most of those were relaxed by a learned potential and then loosely by DFT, which in a few left the potential's cell as it was.", "The states at the Fermi level are averaged over about 0.1 eV.", "A label such as Se1 counts that element's sites, in the structure's order.", "The formation energy is relative to bcc Ba, fcc In and trigonal Se.", "Our list of phases has no other structure of this formula, so none was compared."], "values": {"formation_energy_eV_per_atom": -1.389, "energy_above_hull_meV_per_atom": 149, "cohesive_energy_eV_per_atom": 3.96, "band_gap_eV": 0.0, "states_at_fermi_level_per_eV_per_atom": 0.12, "unenhanced_sommerfeld_coefficient_mJ_per_K2_per_mol_of_atoms": 0.28, "density_g_per_cm3": 5.07, "volume_Å3_per_atom": 33.55, "magnetic_order": "none", "dimensions_of_bonding": 3, "is_polar": false, "nearest_neighbours_Å": {"In–Se": 2.75, "Ba–Se": 3.24}, "neighbours": {"Ba": "6 Se at 3.24 to 3.30 Å [BaSe₆ octahedron, angles 78 to 106°]", "In": "4 Se at 2.75 to 2.87 Å [InSe₄, with angles of 95 to 143°]", "Se1": "2 In at 2.75 and 2.83 Å (98° apart) and 3 Ba (1 at 3.26 and 2 at 3.30 Å)", "Se2": "2 In at 2.77 and 2.87 Å (167° apart) and 3 Ba (1 at 3.24, 1 at 3.26 and 1 at 3.28 Å)"}, "shortest_distances_of_other_pairs_Å": {"Ba–In": 3.92}, "lowest_mixture_of_other_formulas": [{"formula": "Ba2In2Se5", "space_group": "Pbca", "share_of_atoms": 0.75, "formation_energy_eV_per_atom": -1.519, "structure_is_from": "the Materials Project"}, {"formula": "BaSe", "space_group": "Fm-3m", "share_of_atoms": 0.167, "formation_energy_eV_per_atom": -2.395, "structure_is_from": "the Materials Project"}, {"formula": "In", "share_of_atoms": 0.083}], "energy_above_that_mixture_meV_per_atom": 149}, "structure": {"cell": {"a": 7.921, "b": 9.167, "c": 7.891, "beta": 110.49}, "sites": [["Ba", "4e", 0.2391, 0.1242, 0.5011], ["In", "4e", 0.2966, 0.6712, 0.606], ["Se", "4e", 0.0644, 0.6865, 0.8086], ["Se", "4e", 0.4692, 0.104, 0.2301]], "relaxed_in": "r²SCAN+rVV10", "before_relaxation": {"source": "a calculated one from the Alexandria database", "space_group": "P2_1/c", "cell": {"a": 8.165, "b": 9.253, "c": 8.216, "beta": 111.88}, "sites": [["Ba", "4e", 0.2402, 0.1294, 0.492], ["In", "4e", 0.2927, 0.6823, 0.6373], ["Se", "4e", 0.0619, 0.6913, 0.8312], ["Se", "4e", 0.4638, 0.0948, 0.2317]]}}, "notes_on_the_results": {"notes": ["Through its 6 Se, Ba shares edges with 4 Ba and 4 In, and corners with 4 Ba (Ba–Se–Ba 152 to 169°) and 4 In. Through its 4 Se, In shares edges with 4 Ba, and corners with 4 Ba and 4 In (In–Se–In 98 to 167°).", "No moments survive from a start with parallel spins.", "It has no gap, as the valence and conduction bands overlap, by at least 0.30 eV."], "on_the_method": {"known_error": "On compounds with a large volume per atom in our tests, it missed measured formation enthalpies by 0.06 eV per atom and volumes by 1.7% on average. Its competing phases and elements may have used any of our builds. Put on one zero, their energies agreed within 0.13 meV per atom in nine of ten, but about one magnetic run in fifty ended in another state."}}, "run_times": {"relaxation_and_ground_state": ["The learned potential PET-MAD, first guess at the structure, which DFT may not use (16 atoms): 14 s on 4 vCPUs (AMD EPYC).", "r²SCAN+rVV10 single point (16 atoms, 16 k-points, spin-polarised): 53 s on 4 vCPUs (Intel Xeon).", "r²SCAN+rVV10 single point, 3 runs (16 atoms): from 16 s (60 k-points, spin-polarised, light settings) to 24 s (180 k-points) on 16 vCPUs, summing to 56 s.", "r²SCAN+rVV10 relaxation (16 atoms, 72 k-points, 7 steps): 42 s on 16 vCPUs (Intel Xeon).", "r²SCAN+rVV10 single point with band energies, 3 runs (16 atoms, 90 k-points): from 13 s (bands at 48 k-points) to 47 s (bands at 37 k-points) on 16 vCPUs, summing to 1.8 min.", "Together these used 59 vCPU-minutes."]}}